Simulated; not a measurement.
{"formula": "YbPdSb", "space_group": "Pnma", "property": "plasma frequency and Fermi velocity", "method": {"name": "r²SCAN", "program": "The DFT code and BoltzTraP2 26.3.1", "known_error": "In our tests on 28 metals, its plasma frequencies missed the measured ones by 13% in the median and were mostly too high, most of all in the magnets Fe and FeSn, at 1.7 and 2.6 times the measured."}, "notes": ["BoltzTraP2 interpolated the bands from 910 irreducible k-points. The sums over the Fermi surface are at 300 K, without spin–orbit coupling. The plasma frequency is Drude's, unscreened. All electrons are taken to have one mean free path λ, which isn't calculated. Correlations that make electrons heavier are left out.", "The remaining notes are on the crystal's structure and ground state.", "r²SCAN binds trivalent Yb too weakly, by about 0.6 eV for each Yb atom beyond its usual error, and divalent YbCl₂ by 0.4, in our tests against measurement. It also puts Yb's filled 4f levels too high, which narrows the gap of a compound of divalent Yb or closes it."], "caution": "The crystal's structure or ground state is in some doubt; see the notes after the results.", "structure": {"cell": {"a": 7.281, "b": 4.607, "c": 7.889}, "sites": [["Yb", "4c", 0.0035, 0.25, 0.2067], ["Pd", "4c", 0.3141, 0.25, 0.9217], ["Sb", "4c", 0.2075, 0.25, 0.5944]], "relaxed_in": "r²SCAN", "starting_structure": "a calculated one from the Materials Project"}, "values": {"plasma_frequency_eV": 2.78, "rms_fermi_velocity_1e5_m_per_s": 2.8, "resistivity_times_mean_free_path_1e-16_ohm_m2": 18.9, "lowest_plasma_frequency_eV": 2.36, "highest_plasma_frequency_eV": 3.46, "resistivity_times_mean_free_path_along_best_axis_1e-16_ohm_m2": 11.9, "resistivity_times_mean_free_path_along_worst_axis_1e-16_ohm_m2": 26.9}, "ground_state": {"method": "r²SCAN", "program": "dft", "energy_above_hull_meV_per_atom": 0, "magnetic_order": "none"}, "notes_on_the_results": {"notes": ["The plasma frequency is 3.46 eV along b, 2.37 along c and 2.36 along a, with a root mean square of 2.78. On their own k-mesh, these sums have 0.83 states per eV and atom at the Fermi level.", "The resistivity times λ is 11.9 × 10⁻¹⁶ Ω m² along b, 26.7 along a and 26.9 along c, with a harmonic mean of 18.9.", "The remaining notes are on the crystal's structure and ground state.", "Spin–orbit coupling takes the ground state's density of states at the Fermi level from 0.91 to 2.66 per eV per atom. So large a change may come from a sharp peak, and is then unreliable."]}, "run_times": {"this_property": ["r²SCAN single point with band energies, 8 runs (12 atoms, 168 k-points): from 16 s (bands at 60 k-points) to 31 s (bands at 320 k-points) on 16 vCPUs (AMD EPYC), summing to 3.3 min.", "BoltzTraP2, band interpolation and Boltzmann transport, 4 runs (12 atoms, 34 bands): from 7 s (60 irreducible k-points) to 12 s (910 irreducible k-points) on 4 vCPUs (AMD EPYC), summing to 36 s.", "Together these used 55 vCPU-minutes."]}}